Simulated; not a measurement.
{"formula": "RuIrF6", "space_group": "R-3", "property": "Mössbauer parameters", "of": {"nucleus": "193Ir"}, "method": {"name": "r²SCAN", "program": "dft", "known_error": "These runs use the DFT code's usual PAW data, as the ground state did."}, "notes": ["The hyperfine field rests on the calculated magnetic order, leaves out its orbital and dipolar parts, which can be as large, and isn't given as a value. It has hardly been tested at this nucleus, and may be several times off.", "Spin–orbit coupling is left out, which can move the gradients at and beside Ir. In our tests it moved some heavy elements' by next to nothing, and Bi's in Bi₂Se₃ by over half.", "The gradients are those of the magnetic state, whose order, uneven filling of the orbitals or slight distortion can give a site a gradient or an asymmetry that the structure's symmetry forbids.", "The remaining notes are on the crystal's structure and ground state.", "The magnetic orders were compared without spin–orbit coupling, which is strong on Ru, and can change which is lowest.", "r²SCAN can choose the wrong magnetic order, or give one to a crystal that really has none."], "caution": "The crystal's structure or ground state is in some doubt; see the notes after the results.", "values": {"sites": {"Ir": {"isomer_shift_mm_per_s": -3.21, "quadrupole_splitting_mm_per_s": -0.25, "Vzz_1e21_V_per_m2": -1.6, "asymmetry": 0, "Vzz_axis": "along c", "contact_hyperfine_field_T": null}}}, "structure": {"cell": {"a": 4.968, "c": 13.674}, "sites": [["Ru", "3a", 0, 0, 0], ["Ir", "3b", 0, 0, 0.5], ["F", "18f", 0.0036, 0.3388, 0.7511]], "relaxed_in": "r²SCAN", "starting_structure": "a calculated one from the Alexandria database"}, "ground_state": {"method": "r²SCAN", "program": "dft", "energy_above_hull_meV_per_atom": 20, "magnetic_order": "ferromagnetic", "kind_of_order_is_decided_in_this_method": false}, "notes_on_the_results": {"notes": ["The parameters are for atoms at rest. Velocities are for the γ ray of 73 keV. The splitting has the sign of eQVzz, for the ground level's tabulated quadrupole moment Q of +751 mb (Stone, IAEA, INDC(NDS)-0833, 2021).", "At Ir the calculation gives a contact hyperfine field of −3.2 T, counted as positive along the crystal's net spin moment.", "By Löwdin's projections in the DFT code, Ir's d orbitals hold 7.10 electrons, and dxy + dx²−y² − (dxz + dyz)/2 − dz² is −0.04, with z along the axis of Vzz. These counts move charge from anions to cations, so they compare only between sites with like neighbours, and to about 0.03 electron. A positive imbalance makes Vzz more positive, but uneven p orbitals, which aren't counted, often outweigh it.", "The isomer shift is against Ir metal, from the density at the nucleus by a straight line that is fitted to the measured shifts of 7 sites. So few sites make the known error itself unsure, and five of them are complex ions, which we calculated in salts of our own choice.", "The remaining notes are on the crystal's structure and ground state.", "The magnetic order is undecided, since the lowest states are too close to rank with confidence.", "Without a U, the gap in r²SCAN of a compound with moments on an open d shell can be several times too narrow."]}, "run_times": {"this_property": ["r²SCAN single point with electric field gradients (8 atoms, 432 k-points, spin-polarised): 21 s on 4 vCPUs (Intel Xeon).", "r²SCAN single point (8 atoms, 432 k-points, spin-polarised): 31 s on 4 vCPUs (AMD EPYC).", "Together these used 3.5 vCPU-minutes."]}}